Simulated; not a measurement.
{"formula": "Ca3Zn9Ge2", "space_group": "Immm", "property": "Bader charges", "method": {"name": "r²SCAN, with Bader's analysis of the density", "program": "our DFT code", "known_error": "In our tests on over 100 crystals, our DFT code's and VASP's mean charges of an element differed by 0.01 e in the median, and by about 0.3 e at most, in perchlorates, where our DFT code's match a calculation with all the electrons."}, "notes": ["Sites are numbered by element in the order of the structure's list, and are given only where an element's atoms differ by 0.05 e or more.", "A Bader charge is not an oxidation state: in a salt it's usually smaller, and in an alloy it also counts how the atoms share the space.", "Our own script averages the atoms' charges, and gives any maximum of the density on a bond between two like atoms of a non-metal or metalloid to those atoms.", "Electrons between the atoms, as in an electride, count as an atom's unless the density has a maximum there."], "values": {"mean_charges_e": {"Ca": 1.36, "Zn": -0.29, "Ge": -0.74}, "charges_of_unlike_sites_e": {"Zn1": -0.16, "Zn2": -0.24, "Zn3": -0.37}, "mean_basin_volumes_Å3": {"Ca": 13.9, "Zn": 18.9, "Ge": 23.1}}, "structure": {"cell": {"a": 4.264, "b": 9.708, "c": 12.474}, "sites": [["Ca", "2a", 0, 0, 0], ["Ca", "4i", 0, 0, 0.3092], ["Zn", "2d", 0.5, 0, 0.5], ["Zn", "8l", 0, 0.2771, 0.1391], ["Zn", "8l", 0, 0.3687, 0.3349], ["Ge", "4h", 0, 0.2111, 0.5]], "relaxed_in": "r²SCAN", "starting_structure": "a calculated one from the Alexandria database"}, "ground_state": {"method": "r²SCAN", "program": "our DFT code", "energy_above_hull_meV_per_atom": 140, "magnetic_order": "none"}, "run_times": {"this_property": ["Our DFT code, r²SCAN single point with Bader charges (14 atoms, 375 k-points): 23 s on 16 vCPUs (Intel Xeon)."]}}